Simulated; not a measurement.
{"formula": "MgPt4Zn2Ge", "space_group": "P4/mmm", "property": "orbital make-up of the electronic states", "method": {"name": "r²SCAN, with Löwdin's projections of the states", "program": "our DFT code", "known_error": "In our tests on 61 crystals, our DFT code and VASP agreed within 0.05 eV on a centre and 1 point on a share nine times in ten, but another choice of orbitals often changes a share by 10 to 60% of itself, and typically moves a centre by 0.1 eV, or by 0.3 for an early metal's d and 0.7 for a metal's p."}, "notes": ["Our DFT code projects the states on free atoms' orbitals, made orthogonal by Löwdin's method, and our own script averages over energy, so counts and shares are approximate.", "A shell's centre is the mean energy of the middle 80% of its filled states, over all its element's atoms, and its marks are the means around their 10% and 90% points. Its count includes its share of the bonds, so a formally empty shell has one too.", "In our tests against measurement (in arXiv:1505.05245 and arXiv:2007.11150), r²SCAN put the d states of Zn and Cd 1.6 to 3.2 eV too high.", "Energies are from the Fermi level, and states are counted down to −12 eV, or −17 for Zn 3d, Ge 4s and Ge 4p. A shell may have gaps between its marks, so its centre is a mean and needn't be a level. Weight in a distant band can pull a mark far out, and the centre too.", "Densities of states are of both spins, and are converged to about 5%, except beside narrow peaks and in dips. Those at the Fermi level are averaged over about 0.1 eV, so beside a steep edge they take in its tail.", "The rest of the states lies in shells that aren't named, such as most elements' outer s, or in no orbital, as between the atoms. Most metals' empty p shells aren't projected on, so their neighbours' counts and shares take in part of that weight.", "These states are calculated without spin–orbit coupling, which would split Pt 5d."], "values": {"filled_shells": {"Pt 5d": {"electrons_per_atom": 9.2, "centre_eV": -3.93, "lower_mark_eV": -6.4, "upper_mark_eV": -2.2}, "Zn 3d": {"electrons_per_atom": 10.0, "centre_eV": -7.86, "lower_mark_eV": -8.3, "upper_mark_eV": -6.8}, "Ge 4s": {"electrons_per_atom": 1.5, "centre_eV": -9.9, "lower_mark_eV": -12.2, "upper_mark_eV": -2.2}, "Ge 4p": {"electrons_per_atom": 3.1, "centre_eV": -5.42, "lower_mark_eV": -8.6, "upper_mark_eV": -1.1}}, "states_at_the_fermi_level_per_eV_per_atom": 0.24, "mean_states_per_eV_per_atom_in_ranges_from_the_fermi_level": {"−1.5 to 0 eV": 0.24, "−0.3 to 0 eV": 0.23, "0 to 0.3 eV": 0.27, "0 to 1.5 eV": 0.35}, "shares_at_the_fermi_level_percent": {"Pt 5d": 41, "Ge 4p": 19, "Ge 4s": 4, "Zn 3d": 1, "the rest": 35}, "states_at_the_fermi_level_per_eV_per_atom_of_its_element": {"Pt 5d": 0.2, "Zn 3d": 0.006, "Ge 4s": 0.074, "Ge 4p": 0.35}}, "structure": {"cell": {"a": 4.04, "c": 7.21}, "sites": [["Mg", "1a", 0, 0, 0], ["Pt", "4i", 0, 0.5, 0.2602], ["Zn", "1b", 0, 0, 0.5], ["Zn", "1c", 0.5, 0.5, 0], ["Ge", "1d", 0.5, 0.5, 0.5]], "relaxed_in": "r²SCAN", "starting_structure": "a calculated one from the Open Quantum Materials Database"}, "ground_state": {"method": "r²SCAN", "program": "our DFT code", "energy_above_hull_meV_per_atom": 80, "magnetic_order": "none"}, "notes_on_the_results": {"notes": ["Within 1.5 eV of the Fermi level the density of states, per eV and atom and averaged over about 0.1 eV, is highest (0.47) at +0.60 eV. It stays above half of that from +0.03 to +1.48 eV. Within 1.5 eV of the Fermi level it is lowest (0.21) at −0.70 eV."]}, "run_times": {"this_property": ["Our DFT code, r²SCAN single point with density of states (8 atoms, 405 k-points, 2,304-point k-mesh for the density of states): 34 s on 4 vCPUs (AMD EPYC)."]}}